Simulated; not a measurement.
{"material": "amorphous Hf₅₁Zr₂₉Y₁₂Ti₈ oxide", "nominal_atomic_percent": {"Hf": 17.35, "O": 65.99, "Ti": 2.72, "Y": 4.08, "Zr": 9.86}, "how_its_cells_were_made": "The learned potential PET-MAD-S 1.6 cooled 6 melts of about 101 atoms (starting temperature 4300 to 4500 K) at 95 to 99 K/ps, with its pressure corrected to DFT's, to 45% of their starting temperature, and then to 300 K in a few ps. VASP, in r²SCAN+rVV10 without spin, then relaxed each glass's atoms and volume at 0 K. Springs kept the hot anions from pairing. So fast a quench leaves more disorder than a real glass has, and the composition may really crystallise or unmix.", "cell": "Number 1 of 6. One cell's values scatter about the glass's.", "atoms_in_the_cell": {"Hf": 17, "O": 66, "Ti": 3, "Y": 4, "Zr": 10}, "structure": {"method": "A learned potential's quench, last relaxed in r²SCAN+rVV10 by our DFT code.", "cubic_cell_side_angstrom": 10.744, "positions_angstrom": {"Hf": [[5.71, 0.92, 1.24], [1.13, 0.3, 6.8], [3.95, 3.84, 0.79], [0.61, 2.01, 3.42], [3.74, 2.04, 8.61], [5.72, 8.0, 5.15], [10.64, 9.95, 1.26], [3.22, 6.42, 3.59], [6.0, 8.11, 1.58], [9.24, 4.41, 3.88], [1.01, 5.11, 5.84], [4.39, 1.8, 4.12], [7.58, 5.49, 0.54], [6.0, 0.31, 7.21], [9.18, 0.46, 9.25], [9.84, 3.57, 8.51], [1.16, 2.08, 0.09]], "O": [[5.78, 2.25, 8.08], [7.58, 10.28, 8.39], [0.13, 1.7, 8.9], [3.99, 8.26, 9.76], [1.83, 9.21, 0.12], [7.67, 7.48, 5.58], [8.35, 2.09, 8.24], [0.93, 3.93, 7.46], [1.75, 9.78, 5.41], [4.47, 10.73, 8.51], [2.09, 3.31, 1.54], [10.3, 8.24, 7.31], [9.9, 9.39, 10.07], [6.76, 6.27, 2.26], [3.7, 4.14, 7.83], [2.69, 3.21, 9.87], [6.51, 7.09, 10.63], [6.37, 5.49, 7.41], [9.84, 0.08, 7.29], [8.89, 2.39, 4.07], [9.66, 5.89, 2.63], [5.16, 2.79, 2.36], [6.46, 8.93, 3.49], [4.23, 5.1, 2.39], [3.71, 8.3, 4.56], [1.31, 0.74, 1.74], [7.79, 3.86, 2.13], [10.25, 3.13, 1.96], [5.21, 3.49, 4.97], [4.87, 2.08, 10.54], [9.85, 1.12, 0.38], [1.07, 6.63, 10.03], [0.38, 4.0, 10.08], [9.8, 0.58, 2.77], [3.39, 5.56, 10.46], [7.61, 0.3, 5.71], [4.94, 0.59, 5.53], [9.29, 6.36, 0.04], [2.46, 1.49, 4.06], [1.85, 6.4, 2.08], [4.45, 0.3, 2.69], [7.45, 1.71, 0.15], [4.06, 7.89, 1.98], [9.73, 5.6, 8.12], [0.16, 1.38, 5.36], [1.81, 6.37, 7.38], [8.99, 8.97, 2.16], [2.93, 5.02, 5.1], [9.11, 3.71, 6.49], [8.03, 7.52, 8.19], [9.38, 9.33, 4.88], [2.5, 0.8, 9.94], [7.25, 1.02, 2.58], [6.08, 9.84, 0.65], [6.05, 9.03, 6.84], [2.03, 9.42, 7.93], [2.58, 1.54, 7.12], [4.32, 7.11, 6.79], [5.93, 4.32, 10.62], [8.26, 4.04, 9.85], [1.48, 7.02, 4.82], [0.52, 3.88, 4.27], [7.51, 4.89, 4.76], [5.21, 6.16, 4.5], [9.93, 5.9, 5.28], [0.91, 8.92, 2.63]], "Ti": [[2.99, 9.83, 9.42], [8.69, 2.03, 1.8], [6.74, 2.91, 9.65]], "Y": [[2.64, 9.97, 3.35], [0.29, 5.21, 1.15], [5.83, 7.5, 8.57], [10.29, 7.65, 3.8]], "Zr": [[9.02, 1.75, 6.02], [2.7, 7.39, 0.43], [2.45, 8.03, 6.36], [8.25, 5.81, 6.65], [8.17, 10.17, 3.55], [10.0, 7.41, 9.15], [8.55, 9.1, 6.81], [4.69, 4.95, 6.33], [6.07, 4.56, 3.3], [2.01, 4.98, 8.93]]}}, "density": {"method": "The volume that VASP's r²SCAN+rVV10 gave after the learned potential's quench.", "known_error": "It was 4% from the measured density (root mean square) in 45 oxide glasses and dense films.", "g_per_cm3": 7.37}, "thermal_conductivity": {"method": "Calculated by the harmonic theory of Allen and Feldman, in r²SCAN+rVV10 without spin, by our plane-wave PAW DFT code. That relaxed the cell's atoms again at its volume, to 0.003 eV/Å, and found its force constants by perturbation theory, at 500 eV and Γ. They were interpolated to 4×4×4 wavevectors, with the long-ranged forces of the Born charges. A mode's diffusivity sums its couplings to the others by the heat flux, and we gave that sum's delta function a Gaussian's standard deviation of 1.1 meV, which is four spacings of the lower half of the modes. The modes have Bose–Einstein statistics, and the structure is frozen at every temperature. Anharmonicity, the long free paths of sound waves, any electrons' heat and a film's interfaces are left out.", "known_error": "It usually reads low, and it failed its check on films. For about 55 bulk oxide glasses at room temperature, it gave a median 0.8 of the measured value, and 0.65 to 1.1 for eight in ten. About a quarter of those were measured as diffusivities, which we multiplied by our own heat capacities. For 19 oxide and nitride films the median was 0.8 too, but that range was 0.5 to 1.6, and it predicted the changes between one laboratory's films no better than assuming none. In–Zn and In–Ga–Zn oxides read 0.45 to 0.75, and no oxide of Hf or Zr could be checked. Other temperatures are nearly unchecked, and the cold values can be much lower still, as Si₃N₄'s was at 100 K.", "at_300_k_w_per_m_k": 0.87, "along_x_y_and_z_at_300_k_w_per_m_k": [0.864, 0.882, 0.865], "by_temperature_w_per_m_k": {"100 K": 0.41, "150 K": 0.583, "200 K": 0.713, "250 K": 0.805, "300 K": 0.87, "400 K": 0.951, "500 K": 0.996, "600 K": 1.02}}, "dielectric_response": {"method": "Perturbation theory in r²SCAN+rVV10 by our DFT code, on a shifted 2×2×2 mesh, with the ions' part from the harmonic modes at Γ. One soft mode can dominate that part in a cell.", "known_error": "These weren't themselves checked against measurements. In 356 oxide cells both constants were a median 2% above those of a method in VASP, whose static constant erred by about 25% against measured oxides. That one was 1.6 to 1.8 times too high for five of nine films with much La or Zr, and only 0.4 to 0.6 of the four highest measured constants, those of Nb₂O₅, SrTa₂O₆, LaLuO₃ and a bismuth borate.", "electronic_dielectric_constant": 4.52, "static_dielectric_constant": 20.1, "mean_born_charges_e": {"Hf": 5.02, "O": -2.53, "Ti": 4.71, "Y": 4.03, "Zr": 5.12}}, "run_times": ["r²SCAN+rVV10 relaxation, perturbation theory with a field and Allen–Feldman sums in our DFT code (100 atoms): 726 s on 16 vCPUs (AMD EPYC)."]}